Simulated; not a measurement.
{"step": "Ti(N(CH3)2)2Cp(NH)* → Ti(HN(CH3)2)(N(CH3)2)CpN*", "abbreviations": {"Cp": "cyclopentadienyl, C5H5"}, "face": "TiN(100)", "about": "Part of a network of reactions for the thermal atomic layer deposition of TiN on itself. The slab was cut from the crystal at rev-vdW-DF2's lattice (a = 4.230 Å), and is 6.4 Å thick, with its lowest 50% of atoms held and N and Ti outermost. In rev-vdW-DF2 it had the lowest surface energy of 6 endings with the film's own formula, of 6 low-index faces that aren't polar, each in its smallest cell. In rev-vdW-DF2's tests of this slab with Cl, CO and an adatom, a finer k-mesh than the energies' moved an energy of adsorption by up to 0.03 eV (1.4%), a wider cell (where the site was the same) by 0.010 eV (0.5%), and more held layers by 0.12 eV (6.2%), where the percentages are of those energies' mean size. Its low work function can bring the program's warning of density in the vacuum, but 7.5 Å more vacuum moved the energies of NH₃, NH₂ and Br by under 0.001 eV (0.1% of their binding). Vibrations are taken on a rigid slab, so by the reduced mass the stretch of a bond to one of its N, other than H's, can be a quarter or more too low.", "method": "Plane-wave PAW DFT in our DFT code. rev-vdW-DF2 made the structures and vibrations, from starts that learned potentials proposed, and r²SCAN+rVV10, optB88-vdW and RPBE are single points on those structures. optB88-vdW is close kin to rev-vdW-DF2, so their agreement shows little, and RPBE has no dispersion, so it binds large fragments too weakly. A star marks what is adsorbed. Each fragment is alone in its cell on a clean face, where a film that grows is crowded and rough. Energies are electronic, with no zero-point energy unless they say so. The slab is Ti60N60, with its lowest 60 atoms held, in a cell of 1.34 nm² by 27.5 Å, with a dipole correction. Its k-mesh is 2×2 shifted for structures and 2×2 shifted for energies, which are extrapolated from a Gaussian smearing of 0.2 eV. Each energy had a search for lower electronic states. rev-vdW-DF2's also tested for a magnet, and the other methods have spin only where it found one. Wavenumbers are with the slab held still, so by the reduced mass the stretch of a bond to one of its atoms is too low, by up to about half where that atom is much the lighter. Reactants and products are each at their lowest found, and apart, from runs that aren't among those timed here. Atoms count as bonded within 1.22 times the sum of their covalent radii plus 0.1 Å, and hollows of different stacking aren't told apart.", "search": "The learned potential PET-MAD began 18 scans and 40 guesses with the bonds half made, and refined the lowest, which it also tried at 24 other places. Another learned potential climbed from 32 copies of the lowest tops. DFT tried 2 of the lowest paths, and a lower one may exist. Moves between sites and conformers are taken to be faster than the step. One calculator jumped between all these structures, which is the likely cause of any warning on its trajectory's energy.", "known_errors": ["Against 15 barriers of small molecules on Ru, Rh, Ir and NiAl, derived from measurements (three are those of functionals that match molecular beams, one of them RPBE), the mean absolute error was 0.41 eV (46% of the mean size) in rev-vdW-DF2, 0.50 (55%) in r²SCAN+rVV10, 0.35 (39%) in optB88-vdW and 0.16 (18%) in RPBE. On average rev-vdW-DF2 put the 7 from the gas 0.56 eV (77%) too low, the 5 splittings on the surface 0.29 eV (31%) too low and the 3 recombinations 0.28 eV (22%) too high. In rev-vdW-DF2, 29 differences between them of over 0.2 eV (0.87 on average) were 58% off, and 86% had the right sign. So rev-vdW-DF2 missed our pass mark (0.2 eV and 25%, with differences under 50% off and 85% right in sign). RPBE met it. Trends between faces are barely tested. No measured case had a halogen, a precursor or a large ligand, or was on Mo or a silicide.", "In all 26 whole reactions that were checked against tabulated enthalpies (of metal halides, carbonyls and RuO₄), all four methods put the way from the gaseous precursor to the film too far uphill, by a mean 1.6 to 1.9 eV a molecule (47% to 57% of the mean size). Their spread doesn't show this error, and how it's shared among the steps is unknown.", "A random 162 steps were searched again on PET-MAD alone, about three times as hard and from another seed. In rev-vdW-DF2 its top was over 0.1 eV lower (about 14% of a typical barrier) in 24, and that much higher in 11. Only 10 of the lower ones were converged saddles that lead to the products, and those were at most 0.5 eV lower.", "As a test of the program alone, VASP made r²SCAN+rVV10 single points on the same structures for 1099 steps of smaller fragments without spin. Its barriers differed from our DFT code's by a mean 0.004 eV (0.6% of their mean size), and by at most 0.03."], "outcome": "The top is a saddle that was converged on DFT's forces, with a negative curvature along its mode. DFT relaxations from its two sides gave the structures before and after it. Those could stop at 0.05 eV/Å, so either may be a shelf and no true minimum.", "top_above_the_reactants_eV": {"rev-vdW-DF2": 2.03, "r²SCAN+rVV10": 2.31, "optB88-vdW": 2.11, "RPBE": 0.57, "range": "1.74 eV, 99% of their mean size (0.28 eV without RPBE)"}, "reaction_energy_eV": {"r²SCAN+rVV10": 1.23, "optB88-vdW": 1.11, "RPBE": 0.32, "signs": "agree"}, "rates": {"about": "By transition-state theory, at kT/h over the highest in free energy of the top and the two sides, with no tunnelling, diffusion or count of equivalent paths. Where two fragments meet, a constant is per site, and is to be multiplied by both coverages. The adsorbate's atoms vibrate harmonically on a rigid slab, with imaginary modes and those under 50 cm⁻¹ raised to that, which understates the entropy of what is loosely bound.", "°C": [200, 300, 400], "forward": {"rev-vdW-DF2_zero_point_change_to_the_top_eV": -0.1, "rev-vdW-DF2_prefactor_over_the_top_at_300_°C_per_s": "2.3e+15", "log10_rate_constant_per_s": {"rev-vdW-DF2": [-5.3, -1.6, 1.0], "r²SCAN+rVV10": [-8.2, -4.1], "optB88-vdW": [-6.1, -2.3, 0.4], "RPBE": [10.3, 11.1, 11.7], "range_without_RPBE": [2.9, 2.5, 2.1]}}, "backward": {"rev-vdW-DF2_zero_point_change_to_the_top_eV": -0.19, "rev-vdW-DF2_prefactor_over_the_top_at_300_°C_per_s": "4.8e+13", "log10_rate_constant_per_s": {"rev-vdW-DF2": [5.7, 7.1, 8.2], "r²SCAN+rVV10": [4.2, 5.9, 7.1], "optB88-vdW": [5.0, 6.6, 7.7], "RPBE": [13.0, 13.1, 13.1], "range_without_RPBE": [1.5, 1.2]}}}, "in_rev-vdW-DF2": {"apart": {"Ti(N(CH3)2)2Cp(NH)*": "Ti to 1 N and 4 Ti; N to 1 Ti (×3)", "Ti(HN(CH3)2)(N(CH3)2)CpN*": "Ti to 1 Ti; N to 1 Ti (×2)"}, "along_the_path": {"before": {"eV_against_the_top_on_the_structures_mesh": -0.85, "parting_N30–H31_Å": 1.04, "forming_N15–H31_Å": 3.2, "bonded": "N to 1 Ti"}, "top": {"eV_against_the_top_on_the_structures_mesh": 0.0, "parting_N30–H31_Å": 1.29, "forming_N15–H31_Å": 1.41, "bonded": "N to 1 Ti"}, "after": {"eV_against_the_top_on_the_structures_mesh": -0.86, "parting_N30–H31_Å": 2.59, "forming_N15–H31_Å": 1.04, "bonded": "N to 1 Ti"}}, "at_the_top": {"bonds_to_the_slab_Å": {"N30–Ti(s)": [1.92]}, "own_bonds_Å": {"Ti1–N6": 1.94, "C2–N6": 1.45, "N6–C7": 1.46, "Ti1–N15": 2.17, "C11–N15": 1.45, "N15–C16": 1.46, "Ti1–C20": 2.46, "Ti1–C22": 2.41, "C20–C22": 1.42, "Ti1–C24": 2.38, "C22–C24": 1.42, "Ti1–C26": 2.41, "C24–C26": 1.42, "Ti1–C28": 2.44, "C20–C28": 1.42, "C26–C28": 1.42, "Ti1–N30": 1.8, "Ti1–H31": 1.88, "N30–H31": 1.29}, "bader_charge_e": -0.59, "bader_charges_e": {"Ti1": 1.85, "C2": 0.34, "N6": -1.09, "C7": 0.32, "C11": 0.34, "N15": -1.13, "C16": 0.34, "C20": -0.14, "C22": -0.14, "C24": -0.14, "C26": -0.13, "C28": -0.14, "N30": -1.29}, "work_function_eV": {"clean": 3.18, "with_it": 3.16}, "d_band_centre_of_the_bonded_atoms_when_clean_eV": 0.79, "largest_move_of_a_slab_atom_Å": 0.32, "wavenumbers_cm-1": "1321i 35 43 51 64 67 79 86 99 106 111 140 179 189 207 210 216 230 240 255 271 280 302 314 345 357 388 427 504 555 604 605 760 772 784 832 835 855 869 874 939 959 1008 1011 1027 1031 1046 1053 1055 1059 1096 1108 1120 1126 1133 1207 1216 1222 1249 1357 1358 1371 1371 1401 1402 1413 1423 1425 1426 1429 1432 1440 1448 1451 1458 1624 2767 2832 2841 2851 2856 2861 2869 2884 2977 2992 3009 3029 3112 3123 3131 3139 3149", "structure_Å": "Ti1 0.00 0.00 3.86; C2 -2.42 -0.06 5.72; H3 -1.63 -0.02 6.48; H4 -3.09 0.81 5.89; H5 -3.02 -0.97 5.90; N6 -1.87 -0.04 4.38; C7 -2.95 -0.10 3.40; H8 -3.53 -1.04 3.49; H9 -3.67 0.73 3.55; H10 -2.55 -0.02 2.38; C11 1.54 2.63 3.04; H12 1.51 3.50 2.32; H13 1.94 3.04 3.99; H14 2.26 1.89 2.66; N15 0.23 2.05 3.19; C16 -0.77 3.03 3.59; H17 -0.75 3.91 2.92; H18 -1.78 2.59 3.56; H19 -0.60 3.40 4.62; C20 1.03 -0.36 6.06; H21 0.65 0.14 6.95; C22 0.61 -1.61 5.54; H23 -0.16 -2.25 5.96; C24 1.37 -1.87 4.37; H25 1.27 -2.74 3.72; C26 2.25 -0.79 4.16; H27 2.95 -0.68 3.33; C28 2.03 0.16 5.19; H29 2.54 1.11 5.31; N30 -0.04 -0.26 2.08; H31 -0.01 1.01 2.27; Ti(s) -0.05 -0.43 0.17"}}, "run_times": ["a search for a fragment's poses with the learned potential PET-MAD (151 atoms): 1,274 s on 16 vCPUs (AMD EPYC).", "a search for a step's saddles with the learned potential PET-MAD (151 atoms): 2,794 s on 16 vCPUs (AMD EPYC).", "rev-vdW-DF2 search for a saddle and its ends in our DFT code, with the learned potential PET-MAD choosing the steps (151 atoms): 6,082 s on 16 vCPUs (Intel Xeon).", "rev-vdW-DF2 relaxation of a slab in our DFT code (120 atoms): 53 s on 16 vCPUs (AMD EPYC).", "rev-vdW-DF2 single point on a slab in our DFT code, with a search for lower electronic states, 3 runs (120 to 151 atoms): 42 to 694 s each on 16 vCPUs (AMD EPYC).", "r²SCAN+rVV10 single point on a slab in our DFT code, with a search for lower electronic states, 2 runs (120 to 151 atoms): 268 to 413 s each on 16 vCPUs (AMD EPYC, Intel Xeon).", "optB88-vdW single point on a slab in our DFT code, with a search for lower electronic states, 2 runs (120 to 151 atoms): 58 to 130 s each on 16 vCPUs (AMD EPYC, Intel Xeon).", "RPBE single point on a slab in our DFT code, with a search for lower electronic states, 2 runs (120 to 151 atoms): 42 to 89 s each on 16 vCPUs (AMD EPYC, Intel Xeon).", "searches for saddles and their ends with a learned potential, and not DFT (151 atoms): 32 s on one shared H100.", "rev-vdW-DF2 force constants of an adsorbate by finite differences in our DFT code, 6 runs (151 atoms): 1,192 to 2,835 s each on 16 vCPUs (AMD EPYC, Intel Xeon)."]}